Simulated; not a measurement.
{"formula": "K3B6O10Cl", "space_group": "R3m", "property": "relaxed structure and formation energy", "method": {"name": "r²SCAN", "program": "dft", "known_error": "On oxides and halides in our tests, it missed measured formation enthalpies by 0.07 eV per atom and volumes by 1% on average. Its competing phases and elements may have used any of our builds. Put on one zero, their energies agreed within 0.13 meV per atom in nine of ten, but about one magnetic run in fifty ended in another state."}, "notes": ["A learned potential took the relaxation's first steps, and DFT finished it. No distortion of lower symmetry was looked for, except any that an order of spins or orbitals brings, so the crystal may be unstable against one.", "The hull is built from a list of measured and predicted phases of these elements, in the same method. Most of those were relaxed by a learned potential and then loosely by DFT, which in a few left the potential's cell as it was.", "A label such as B1 counts that element's sites, in the structure's order.", "The formation energy is relative to bcc K, α-rhombohedral B, O₂ molecules and Cl₂ molecules.", "Our list of phases has no other structure of this formula, so none was compared.", "The gap in r²SCAN is typically 20 to 30% too narrow, by our tests."], "values": {"formation_energy_eV_per_atom": -2.561, "energy_above_hull_meV_per_atom": 0, "cohesive_energy_eV_per_atom": 6.03, "band_gap_eV": 6.11, "gap_is_direct": true, "least_direct_gap_eV": 6.11, "density_g_per_cm3": 2.42, "volume_Å3_per_atom": 12.98, "magnetic_order": "none", "dimensions_of_bonding": 3, "is_polar": true, "nearest_neighbours_Å": {"B–O": 1.36, "K–O": 2.77, "K–Cl": 3.26}, "neighbours": {"K": "6 O (2 at 2.77, 2 at 2.78 and 2 at 2.85 Å) and 2 Cl at 3.26 and 3.32 Å", "B1": "3 O (2 at 1.36 and 1 at 1.37 Å)", "B2": "4 O (1 at 1.45, 2 at 1.46 and 1 at 1.53 Å)", "O1": "3 B at 1.53 Å", "O2 and O3": "2 B at 1.36 to 1.46 Å (125 to 130° apart) and 2 K at 2.77 to 2.85 Å", "Cl": "6 K (3 at 3.26 and 3 at 3.32 Å)"}, "shortest_distances_of_other_pairs_Å": {"K–B": 3.13}, "lowest_mixture_of_other_formulas": [{"formula": "K5B19O31", "space_group": "C2/c", "share_of_atoms": 0.611, "formation_energy_eV_per_atom": -2.596, "structure_is_from": "the Materials Project"}, {"formula": "K2B4O7", "space_group": "P-1", "share_of_atoms": 0.289, "formation_energy_eV_per_atom": -2.569, "structure_is_from": "the Materials Project"}, {"formula": "KCl", "space_group": "Fm-3m", "share_of_atoms": 0.1, "formation_energy_eV_per_atom": -2.238, "structure_is_from": "the Materials Project"}], "energy_above_that_mixture_meV_per_atom": -8}, "measured": ["Measured at an unlisted temperature: a = 10.062 Å and c = 8.836 Å (Wu et al., Journal of the American Chemical Society, 2011; COD 4106144). The relaxed volume is 0.5% larger. In the measured cell, the relaxed fractional coordinates put every atom within 0.01 Å of its measured place.", "Measured: density 2.428 g/cm³ (calculated from X-ray cell, X-ray diffraction).", "Measured: volume 12.99 Å³/atom (296 K, diffraction).", "Measured: volume 12.91 Å³/atom (293 K, diffraction)."], "structure": {"cell": {"a": 10.073, "c": 8.86}, "sites": [["K", "9b", 0.1538, 0.8462, 0], ["B", "9b", 0.1506, 0.8494, 0.5538], ["B", "9b", 0.246, 0.754, 0.3354], ["O", "3a", 0, 0, 0.6601], ["O", "9b", 0.2228, 0.7772, 0.4925], ["O", "18c", 0.0994, 0.4319, 0.257], ["Cl", "3a", 0, 0, 0.2098]], "relaxed_in": "r²SCAN", "before_relaxation": {"source": "a measured one from the Crystallography Open Database", "space_group": "R3m", "cell": {"a": 10.062, "c": 8.836}, "sites": [["K", "9b", 0.1538, 0.8462, 0], ["B", "9b", 0.1508, 0.8492, 0.5546], ["B", "9b", 0.2459, 0.7541, 0.336], ["O", "3a", 0, 0, 0.6602], ["O", "9b", 0.2232, 0.7768, 0.4936], ["O", "18c", 0.0991, 0.4316, 0.2577], ["Cl", "3a", 0, 0, 0.2112]]}}, "notes_on_the_results": {"notes": ["Through its 3 O, B1 shares corners with 3 B (B–O–B 125 to 130°). Through its 4 O, B2 shares corners with 5 B (B–O–B 120 to 130°). That count leaves out K and Cl.", "The relaxed crystal is itself among the listed phases, one from the Materials Project, and the Materials Project or the COD lists a sample in its space group.", "No moments survive from a start with parallel spins.", "The band gap is direct, at Γ."]}, "run_times": {"relaxation_and_ground_state": ["r²SCAN single point, 2 runs (20 atoms): 14 s (54 k-points, spin-polarised) and 14 s (160 k-points) on 4 vCPUs (AMD EPYC).", "r²SCAN relaxation (20 atoms, 54 k-points, 5 steps): 5 s on 16 vCPUs (AMD EPYC).", "r²SCAN single point with band energies (20 atoms, 54 k-points, bands at 44 k-points): 6 s on 16 vCPUs (AMD EPYC).", "r²SCAN single point with band energies (20 atoms, 54 k-points, bands at 3 k-points): 7 s on 4 vCPUs (AMD EPYC).", "Together these used 5.3 vCPU-minutes."]}}